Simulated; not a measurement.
{"series": "The double Shockley stacking fault (6,2) on (0 0 0 1) in 4H-SiC, by normal strain", "what_changes": "the normal strain", "about": "These values are gathered from the members' own records, and the series may have further members that aren't given here. A pair of members is compared in the methods that have both. The methods disagree on it if two put it in opposite orders, each by more than any stated margin, and it's otherwise too close to tell if one is within that margin. Signs are counted likewise. A percentage is null where the mean size is within the margin. Agreement between methods doesn't show that they're right.", "quantities": [{"quantity": "the fault's energy, in mJ/m²", "methods_and_checks": [{"for": ["−3% of normal strain", "+3% of normal strain"], "about": "r²SCAN relaxed a member in the DFT code, with plane waves and PAW, and any other functional is a single point on that structure, scaled to its own volume but for HSE06 and TASK. The strain lies along the normal, with the plane's lattice held. Every functional's energy is at r²SCAN's constant normal stress, and counts the work done against that, which is most of the strain's effect, so their agreement on it says little. Against measured intrinsic, I2 and single Shockley faults in 20 semiconductors, the median error was 10% (6 mJ/m²) in r²SCAN, 11% in HSE06, 18% in PBEsol and 29% in LDA. r²SCAN missed by a factor of 1.7 to 4.6 in ZnO, where it was low, and in GaN, InN, BeO, ZnS and ZnSe, where it was high. Other stackings' energies weren't checked. The effect of strain or of carriers hasn't been checked against measurements."}, {"for": ["none"], "about": "r²SCAN relaxed a member in the DFT code, with plane waves and PAW, and any other functional is a single point on that structure, scaled to its own volume but for HSE06 and TASK. Against measured intrinsic, I2 and single Shockley faults in 20 semiconductors, the median error was 10% (6 mJ/m²) in r²SCAN, 11% in HSE06, 18% in PBEsol and 29% in LDA. r²SCAN missed by a factor of 1.7 to 4.6 in ZnO, where it was low, and in GaN, InN, BeO, ZnS and ZnSe, where it was high. Other stackings' energies weren't checked."}], "members": [{"member": "−3% of normal strain", "r2SCAN": -22.0, "HSE06": -6.2, "PBEsol": 1.3, "LDA": -0.9}, {"member": "none", "r2SCAN": -0.1, "HSE06": 10.0, "PBEsol": 20.0, "LDA": 18.6}, {"member": "+3% of normal strain", "r2SCAN": 22.8, "HSE06": 28.6, "PBEsol": 40.6, "LDA": 40.0}], "agreement": {"margin": 2.0, "all methods": {"on_each_member's_sign": {"agree": 1, "disagree": 0, "too_close_to_tell": 2}, "on_each_pair's_order": {"agree": 3, "disagree": 0}}, "HSE06 against r2SCAN": {"on_each_member's_sign": {"agree": 2, "disagree": 0, "too_close_to_tell": 1}, "on_each_pair's_order": {"agree": 3, "disagree": 0}, "mean_difference": 10.6, "mean_absolute_difference_as_percent_of_the_mean_size": 70.6, "mean_absolute_difference_in_changes_between_members_as_percent_of_their_mean_size": 22.3}, "PBEsol against r2SCAN": {"on_each_member's_sign": {"agree": 1, "disagree": 0, "too_close_to_tell": 2}, "on_each_pair's_order": {"agree": 3, "disagree": 0}, "mean_difference": 20.4, "mean_absolute_difference_as_percent_of_the_mean_size": 136.3, "mean_absolute_difference_in_changes_between_members_as_percent_of_their_mean_size": 12.3}, "LDA against r2SCAN": {"on_each_member's_sign": {"agree": 1, "disagree": 0, "too_close_to_tell": 2}, "on_each_pair's_order": {"agree": 3, "disagree": 0}, "mean_difference": 19.0, "mean_absolute_difference_as_percent_of_the_mean_size": 126.9, "mean_absolute_difference_in_changes_between_members_as_percent_of_their_mean_size": 8.7}}}, {"quantity": "the narrowing of the gap in the repeated cell, in eV", "methods_and_checks": [{"for": ["−3% of normal strain", "+3% of normal strain"], "about": "Repeating the fault confines an edge that it doesn't bind, which lessens a narrowing or makes it negative. A lone fault has no such part. r²SCAN relaxed a member in the DFT code, with plane waves and PAW, and any other functional is a single point on that structure, scaled to its own volume but for HSE06 and TASK. Against 12 measured falls of an exciton's energy at stacking faults, HSE06's narrowing had a median error of 23% (0.03 eV). It was within 15% for six of seven faults in 4H-SiC and 78% too large for the (4,1) fault, and 31 to 52% too small in GaN, ZnO and GaAs. Other boundaries' levels weren't checked. Cells half as long again moved five narrowings by 0.02 eV (14%) on average, and more than doubled 3C-SiC's, which is polar. The effect of strain or of carriers hasn't been checked against measurements."}, {"for": ["none"], "about": "Repeating the fault confines an edge that it doesn't bind, which lessens a narrowing or makes it negative. A lone fault has no such part. r²SCAN relaxed a member in the DFT code, with plane waves and PAW, and any other functional is a single point on that structure, scaled to its own volume but for HSE06 and TASK. Against 12 measured falls of an exciton's energy at stacking faults, HSE06's narrowing had a median error of 23% (0.03 eV). It was within 15% for six of seven faults in 4H-SiC and 78% too large for the (4,1) fault, and 31 to 52% too small in GaN, ZnO and GaAs. Other boundaries' levels weren't checked. Cells half as long again moved five narrowings by 0.02 eV (14%) on average, and more than doubled 3C-SiC's, which is polar."}], "members": [{"member": "−3% of normal strain", "HSE06": 0.749, "r2SCAN": 0.735, "TASK": 0.868}, {"member": "none", "HSE06": 0.7, "r2SCAN": 0.673, "TASK": 0.742}, {"member": "+3% of normal strain", "HSE06": 0.569, "r2SCAN": 0.543, "TASK": 0.605}], "agreement": {"margin": 0.01, "all methods": {"on_each_member's_sign": {"agree": 3, "disagree": 0}, "on_each_pair's_order": {"agree": 3, "disagree": 0}}, "r2SCAN against HSE06": {"on_each_member's_sign": {"agree": 3, "disagree": 0}, "on_each_pair's_order": {"agree": 3, "disagree": 0}, "mean_difference": -0.0223, "mean_absolute_difference_as_percent_of_the_mean_size": 3.3, "mean_absolute_difference_in_changes_between_members_as_percent_of_their_mean_size": 7.2}, "TASK against HSE06": {"on_each_member's_sign": {"agree": 3, "disagree": 0}, "on_each_pair's_order": {"agree": 3, "disagree": 0}, "mean_difference": 0.0657, "mean_absolute_difference_as_percent_of_the_mean_size": 9.8, "mean_absolute_difference_in_changes_between_members_as_percent_of_their_mean_size": 46.1}}}]}